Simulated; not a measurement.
{"material": "amorphous Si₇₅Ba₂₅ oxynitride with 53% N", "family": "silicate glasses and oxynitrides", "design": {"base": "Si", "second": "Ba", "second_percent": 25, "third": null, "third_percent": 0, "fourth": null, "fourth_percent": 0, "nitrogen": 53}, "nominal_atomic_percent": {"Ba": 10.49, "N": 30.76, "O": 27.28, "Si": 31.47}, "method": "One cell of this glass, which learned potentials quenched from the melt and DFT then relaxed. One cell's values scatter about the glass's. Springs kept the hot anions from pairing. So fast a quench leaves more disorder than a real glass has, and the composition may really crystallise or unmix. VASP then calculated the cells in r²SCAN+rVV10 at one k-point, without spin. A cell counts as relaxed if no force is over 0.15 eV/Å. A learned potential proposes how the ions follow a strain or a field, and directions in which it slides are pinned. That can leave one cell's modulus a fifth too high. The moduli are Voigt's averages, an upper bound. Neighbours are counted within 1.32 times the cation's usual distance to its three nearest anions, and their means are over the cations. The mean bond length averages each kind of bond's median. The formation energy is from the elements' crystals and molecules, whose runs had their own cutoff and k-meshes, with no correction. The electrons' responses are plain r²SCAN's. The spectrum is of independent electrons on a finer mesh, with the empty bands raised by HSE06's shift. Tauc's line is fitted where α is 30,000 to 200,000 per cm, and no gap is given where it ends well below the cells' lowest transitions. The index is at 633 nm, from ε∞ in a finite field, with that spectrum's dispersion.", "check_against_measurements": {"summary": "Against measurements on dense films and bulk glasses of oxides and oxynitrides, this method's mean error, and its root-mean-square error in a change, were: density 1% low and 5% (45 cases); Young's modulus 18% low and 21% (29 cases); index 1% high and 3% (34 cases); dielectric constant κ 3% low and 37% (76 cases); Tauc gap 13% low and 23% (31 cases, and 1 with no value). Over amorphous materials of all sorts, they were 1% high and 2% for 50 bond lengths, and 1% high and 13% for 53 coordination numbers. No formation energy or thermal conductivity was compared.", "properties": {"density": {"bar": "met", "least_change_taken_as_resolved": "12%"}, "Young's modulus": {"bar": "missed, with an error in a change of 21% (23% among films), against a bar of 11% and 64% for predicting no change", "least_change_taken_as_resolved": "26%"}, "refractive index": {"bar": "missed, with an error in a change of 4.1% among films, against a bar of 3.5% and 19% for predicting no change", "least_change_taken_as_resolved": "7%"}, "dielectric constant κ": {"bar": "missed, with an error in a change of 37% (45% among films), against a bar of 15% and 90% for predicting no change", "least_change_taken_as_resolved": "57%"}, "Tauc gap": {"bar": "missed, with an error in a change of 23%, against a bar of 9% and 39% for predicting no change", "least_change_taken_as_resolved": "26%"}, "mean bond length": {"bar": "missed, with an error in a change of 2.7% among films, against a bar of 2% and 22% for predicting no change", "least_change_taken_as_resolved": "4%"}, "mean coordination number": {"bar": "missed, with an error in a change of 13% (15% among films), against a bar of 10% and 69% for predicting no change", "least_change_taken_as_resolved": "17%"}}}, "atoms_in_the_cell": {"Ba": 10, "N": 30, "O": 27, "Si": 31}, "density_g_per_cm3": 3.667, "youngs_modulus_gpa": 93.169, "mean_coordination": 4.634, "mean_bond_length_angstrom": 2.093, "formation_energy_ev_per_atom": -2.003, "bulk_modulus_gpa": 78.606, "shear_modulus_gpa": 35.767, "failures": [], "structure_from_the_learned_potential": {"cubic_cell_side_angstrom": 11.196, "positions_angstrom": {"Ba": [[5.697, 4.349, 2.58], [7.727, 8.981, 8.957], [5.02, 6.002, 8.124], [8.653, 9.574, 5.009], [1.402, 5.567, 11.013], [9.448, 1.152, 8.404], [4.634, 8.257, 0.944], [4.848, 1.914, 8.071], [2.524, 7.293, 5.193], [2.81, 1.175, 0.812]], "N": [[0.396, 9.798, 1.153], [6.655, 4.545, 6.176], [7.964, 2.335, 6.478], [4.696, 10.791, 10.816], [6.126, 8.961, 5.735], [4.18, 8.611, 3.611], [4.102, 2.801, 4.717], [2.456, 2.11, 9.557], [0.431, 4.035, 9.006], [2.68, 10.571, 8.79], [10.513, 6.599, 7.995], [9.854, 0.911, 1.676], [8.598, 3.278, 1.681], [3.728, 8.361, 9.42], [6.788, 3.589, 8.788], [10.473, 3.07, 3.639], [6.695, 9.204, 2.964], [10.693, 5.572, 5.162], [5.678, 2.248, 10.998], [2.398, 2.976, 6.989], [8.53, 2.336, 10.67], [5.436, 10.389, 8.098], [7.166, 0.373, 1.172], [6.156, 6.607, 4.123], [10.754, 10.612, 3.747], [9.513, 5.025, 10.472], [0.625, 8.711, 9.645], [9.012, 9.446, 1.766], [9.174, 4.601, 7.574], [8.007, 4.44, 4.146]], "O": [[9.617, 10.227, 10.202], [9.235, 7.412, 3.393], [1.702, 4.105, 4.593], [5.582, 0.599, 5.865], [0.599, 7.44, 3.269], [3.052, 4.723, 9.157], [2.113, 7.587, 1.15], [11.077, 3.14, 0.859], [1.53, 8.24, 7.473], [2.232, 10.41, 3.496], [8.386, 6.684, 5.928], [7.348, 6.634, 9.572], [3.599, 5.235, 6.037], [10.6, 7.391, 1.059], [10.073, 9.181, 7.363], [11.088, 2.913, 6.172], [6.532, 2.204, 4.059], [4.54, 0.325, 3.52], [1.398, 0.957, 5.256], [1.097, 1.423, 2.685], [6.869, 9.157, 0.186], [0.718, 0.954, 7.756], [8.102, 6.749, 0.989], [3.682, 10.178, 5.739], [6.898, 4.657, 0.055], [0.673, 0.253, 10.296], [10.18, 5.311, 2.54]], "Si": [[10.293, 4.992, 8.825], [3.076, 3.796, 5.573], [10.898, 2.156, 2.252], [2.209, 8.901, 8.882], [11.128, 8.219, 8.078], [5.818, 8.318, 4.134], [7.224, 5.782, 5.078], [7.317, 3.156, 5.184], [0.123, 3.905, 4.901], [8.404, 1.561, 1.075], [2.04, 3.54, 8.691], [9.213, 4.062, 3.049], [5.879, 0.637, 0.088], [1.701, 0.709, 9.09], [5.083, 1.486, 4.571], [1.152, 1.921, 6.515], [7.679, 3.775, 7.403], [9.679, 5.926, 6.613], [7.961, 5.858, 10.794], [0.749, 8.162, 1.673], [7.342, 9.805, 1.579], [1.001, 0.196, 3.886], [10.529, 6.452, 3.663], [6.927, 3.208, 10.378], [11.132, 9.978, 10.619], [10.304, 10.489, 2.133], [9.135, 7.75, 1.742], [5.244, 10.208, 6.416], [4.296, 10.03, 9.285], [3.738, 10.145, 4.074], [9.568, 3.564, 0.205]]}}, "structure_relaxed_by_dft": {"cubic_cell_side_angstrom": 11.193, "positions_angstrom": {"Ba": [[5.714, 4.287, 2.526], [7.689, 8.971, 8.913], [5.005, 5.96, 8.159], [8.65, 9.578, 4.994], [1.325, 5.502, 11.116], [9.441, 1.074, 8.361], [4.778, 8.069, 0.939], [4.795, 1.905, 8.109], [2.548, 7.348, 5.219], [2.64, 0.647, 0.8]], "N": [[0.423, 9.83, 1.132], [6.667, 4.541, 6.157], [7.979, 2.328, 6.449], [4.76, 10.743, 10.82], [6.109, 8.966, 5.705], [4.173, 8.627, 3.564], [4.117, 2.829, 4.773], [2.403, 2.094, 9.602], [0.406, 4.043, 9.044], [2.655, 10.559, 8.91], [10.497, 6.612, 7.969], [9.882, 0.934, 1.673], [8.618, 3.282, 1.661], [3.734, 8.337, 9.417], [6.782, 3.566, 8.77], [10.479, 3.103, 3.624], [6.716, 9.157, 2.933], [10.675, 5.576, 5.148], [5.704, 2.246, 10.993], [2.397, 3.003, 7.034], [8.547, 2.331, 10.644], [5.396, 10.384, 8.085], [7.181, 0.388, 1.194], [6.128, 6.603, 4.086], [10.788, 10.641, 3.76], [9.497, 5.047, 10.462], [0.594, 8.69, 9.652], [9.038, 9.476, 1.789], [9.157, 4.615, 7.567], [7.993, 4.455, 4.106]], "O": [[9.536, 10.165, 10.206], [9.245, 7.42, 3.396], [1.717, 4.12, 4.615], [5.568, 0.603, 5.877], [0.62, 7.465, 3.259], [3.034, 4.712, 9.246], [2.144, 7.605, 1.13], [11.087, 3.162, 0.841], [1.524, 8.271, 7.479], [2.248, 10.46, 3.441], [8.365, 6.69, 5.909], [7.323, 6.647, 9.588], [3.589, 5.268, 6.086], [10.609, 7.429, 1.055], [10.065, 9.211, 7.363], [11.092, 2.919, 6.165], [6.525, 2.215, 4.044], [4.55, 0.354, 3.517], [1.46, 0.997, 5.253], [1.127, 1.479, 2.693], [6.917, 9.145, 0.178], [0.723, 0.941, 7.721], [8.11, 6.751, 1.008], [3.664, 10.172, 5.707], [6.901, 4.655, 0.048], [0.539, 0.244, 10.22], [10.198, 5.332, 2.514]], "Si": [[10.277, 5.008, 8.816], [3.081, 3.822, 5.616], [10.916, 2.192, 2.242], [2.196, 8.879, 8.92], [11.114, 8.225, 8.075], [5.807, 8.319, 4.101], [7.2, 5.784, 5.049], [7.326, 3.167, 5.164], [0.126, 3.92, 4.896], [8.425, 1.569, 1.067], [2.014, 3.537, 8.754], [9.215, 4.086, 3.025], [5.885, 0.641, 0.114], [1.654, 0.711, 9.089], [5.081, 1.505, 4.59], [1.171, 1.947, 6.517], [7.676, 3.759, 7.386], [9.66, 5.933, 6.596], [7.962, 5.871, 10.802], [0.777, 8.187, 1.662], [7.362, 9.817, 1.575], [1.028, 0.249, 3.891], [10.542, 6.464, 3.652], [6.944, 3.197, 10.36], [11.06, 9.949, 10.602], [10.328, 10.517, 2.146], [9.137, 7.779, 1.75], [5.223, 10.202, 6.402], [4.298, 10.006, 9.307], [3.746, 10.159, 4.039], [9.577, 3.568, 0.171]]}}, "run_times": ["melt and quench on the learned potential PET-MAD-S 1.6 (with VASP's single points, to correct its pressure), 6 runs (97 to 102 atoms): 7,676 to 8,252 s each on 4 vCPUs (AMD EPYC).", "r²SCAN+rVV10 relaxation in VASP, 6 runs (97 to 102 atoms): 496 to 1,574 s each on 16 vCPUs (AMD EPYC, Intel Xeon).", "r²SCAN response to a field in VASP, 4 runs (98 to 102 atoms): 868 to 1,337 s each on 16 vCPUs (AMD EPYC, Intel Xeon).", "r²SCAN+rVV10 force constants in VASP, 4 runs (98 to 102 atoms): 473 to 719 s each on 16 vCPUs (AMD EPYC, Intel Xeon).", "r²SCAN+rVV10 elastic constants in VASP, 6 runs (97 to 102 atoms): 688 to 1,745 s each on 16 vCPUs (AMD EPYC, Intel Xeon).", "HSE06 levels in VASP, 4 runs (98 to 102 atoms): 181 to 279 s each on 16 vCPUs (AMD EPYC, Intel Xeon).", "r²SCAN optical spectrum in VASP, 4 runs (98 to 102 atoms): 678 to 1,194 s each on 16 vCPUs (AMD EPYC, Intel Xeon)."]}